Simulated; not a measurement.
{"formula": "RbTiO(PO4)", "space_group": "Pna2_1", "property": "the elastic constants, and the bulk, shear and Young's moduli", "method": {"name": "small strains, starting from the crystal as relaxed in vdW-DF3-opt2", "program": "VASP 6.6.1", "run_in": "vdW-DF3-opt2", "as_run": ["VASP strained the relaxed crystal, in vdW-DF3-opt2."], "in_general": "The cell is strained slightly along each independent direction, its atoms are relaxed, and the elastic constants are read from the stresses, in the ground state's own method and magnetic order. The moduli are Hill's means for a dense polycrystal at 0 K. They say how a perfect crystal gives at first, and nothing of when it yields or breaks. Our DFT code, VASP or ABINIT gives the forces and stresses, and our own scripts fit the constants to them. Outside our DFT code they also relax the atoms, and they correct VASP's stress for its cutoff."}, "notes": ["VASP strained the relaxed crystal, in vdW-DF3-opt2."], "structure": {"cell": {"a": 12.979, "b": 6.52, "c": 10.56}, "sites": [["Rb", "4a", 0.1067, 0.1909, 0], ["Rb", "4a", 0.1163, 0.7824, 0.2481], ["Ti", "4a", 0.1279, 0.4992, 0.5677], ["Ti", "4a", 0.2465, 0.7624, 0.8173], ["P", "4a", 0.0006, 0.3333, 0.3128], ["P", "4a", 0.1797, 0.0031, 0.5604], ["O", "4a", 0.0128, 0.481, 0.4251], ["O", "4a", 0.0127, 0.5402, 0.6888], ["O", "4a", 0.0949, 0.8077, 0.8341], ["O", "4a", 0.0986, 0.2001, 0.293], ["O", "4a", 0.1118, 0.1926, 0.5891], ["O", "4a", 0.1132, 0.8129, 0.5296], ["O", "4a", 0.2202, 0.4603, 0.4308], ["O", "4a", 0.2224, 0.5511, 0.6844], ["O", "4a", 0.2484, 0.4605, 0.1749], ["O", "4a", 0.2477, 0.5434, 0.9452]], "relaxed_in": "vdW-DF3-opt2", "starting_structure": "a measured one from the Crystallography Open Database"}, "values": {"bulk_modulus_in_GPa": 86, "shear_modulus_in_GPa": 53, "Young's_modulus_in_GPa": 131}, "notes_on_the_results": {"notes": ["Elastic constants in GPa (atoms relaxed under strains of about 1%, x along a and y in the plane of a and b): C₁₁ = 161, C₁₂ = 42.1, C₁₃ = 47.0, C₂₂ = 159, C₂₃ = 56.7, C₃₃ = 164, C₄₄ = 54.1, C₅₅ = 53.0, C₆₆ = 44.8.", "A polycrystal, by Hill's mean: bulk modulus 86.1 GPa, shear modulus 52.7 GPa, Young's modulus 131 GPa, Poisson's ratio 0.25."]}, "run_times": {"this_calculation": ["The learned potential PET-OMat, finite-difference Hessian to precondition DFT's relaxation, 7 runs (64 atoms): 20 to 51 s each on 4 vCPUs, summing to 5.2 min.", "VASP, vdW-DF3-opt2 relaxation in a fixed cell for the elastic constants, 7 runs (64 atoms, 24 k-points): from 30 min (2 steps) to 96 min (5 steps) on 32 vCPUs, summing to 7.4 h.", "Together these used 238 vCPU-hours."]}}